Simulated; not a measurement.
{"formula": "Pr4O4(PO4)Cl", "space_group": "Pmn2_1", "property": "electronic permittivity and Born charges", "method": {"name": "HSE06 perturbation theory, with the ions held, on the structure from r²SCAN", "program": "our DFT code", "known_error": "In our tests of HSE06 on 19 crystals without moments, the electronic permittivity was typically 2% from the measured one, and at worst 35% too low, but no tested crystal had 4f in the core."}, "notes": ["The indices and the reflectance, at normal incidence, hold well below the gap and above the vibrations, and the polarisability is by Clausius and Mossotti's relation. A single permittivity is a mean over directions, and the single index and the reflectance follow from the mean electronic permittivity. The principal indices are listed lowest first, and the birefringence is their spread.", "Tensors have x along a and y in the plane of a and b, and a Born tensor is that of the atom at its site's listed position, with a row for each direction of the field. An element's sites are numbered in the structure's order.", "The structure's stability wasn't tested in HSE06.", "The remaining notes are on the crystal's structure and ground state.", "Pr is calculated as trivalent, with its 4f electrons held in the core, so their moment and levels are left out. Its PAW file is pslibrary's, regenerated with an added f projector that was set by agreement with VASP.", "Pr's filled 4f level can really lie above the anions' bands, and narrow the gap greatly.", "The gap in r²SCAN is usually too narrow, unless a real 4f level lies inside it."], "caution": "The crystal's structure or ground state is in some doubt; see the notes after the results.", "values": {"electronic_permittivity": 3.49, "refractive_index": 1.87, "principal_refractive_indices": [1.812, 1.892, 1.897], "birefringence": 0.085, "reflectance_below_the_gap": 0.091, "electronic_polarisability_Å3_per_formula_unit": 24.4, "electronic_permittivity_tensor": [[3.28, 0, 0], [0, 3.58, 0], [0, 0, 3.6]], "born_charges_e": [{"site": "Pr1", "mean": 3.85, "tensor": [[3.42, 0.08, -0.21], [0.3, 4.34, 0.09], [-0.12, 0.05, 3.79]]}, {"site": "Pr2", "mean": 3.9, "tensor": [[3.41, 0.04, 0.04], [-0.04, 3.82, 0.03], [-0.18, 0.03, 4.48]]}, {"site": "P", "mean": 3.63, "tensor": [[3.78, 0, 0], [0, 3.53, -0.29], [0, -0.02, 3.6]]}, {"site": "O1", "mean": -1.98, "tensor": [[-2.01, 0, 0], [0, -1.27, -0.23], [0, -0.29, -2.65]]}, {"site": "O2", "mean": -1.99, "tensor": [[-2.03, 0, 0], [0, -2.7, -0.1], [0, -0.21, -1.24]]}, {"site": "O3", "mean": -1.95, "tensor": [[-2.29, 0.49, -0.65], [0.4, -1.74, 0.17], [-0.53, 0.12, -1.84]]}, {"site": "O4", "mean": -2.48, "tensor": [[-1.82, 0.06, 0.09], [-0.01, -2.79, -0.2], [-0.01, -0.23, -2.84]]}, {"site": "O5", "mean": -2.48, "tensor": [[-1.79, 0, -0.13], [0.03, -2.79, -0.11], [-0.07, -0.01, -2.85]]}, {"site": "Cl", "mean": -1.34, "tensor": [[-1.6, 0, 0], [0, -1.24, 0.04], [0, 0.08, -1.18]]}]}, "structure": {"cell": {"a": 13.161, "b": 5.824, "c": 5.885}, "sites": [["Pr", "4b", 0.1599, 0.0116, 0], ["Pr", "4b", 0.1668, 0.4927, 0.4717], ["P", "2a", 0, 0.5271, 0.9393], ["O", "2a", 0, 0.4392, 0.69], ["O", "2a", 0, 0.7919, 0.9326], ["O", "4b", 0.0944, 0.4359, 0.064], ["O", "4b", 0.2335, 0.7548, 0.7406], ["O", "4b", 0.2531, 0.7589, 0.2329], ["Cl", "2a", 0, -0.0221, 0.4057]], "relaxed_in": "r²SCAN", "starting_structure": "a calculated one from the Materials Project"}, "ground_state": {"method": "r²SCAN", "program": "our DFT code", "energy_above_hull_meV_per_atom": 2, "magnetic_order_without_4f_moments": "none"}, "notes_on_the_results": {"notes": ["The remaining notes are on the crystal's structure and ground state.", "The crystal's relaxation moved far from the starting structure."]}, "run_times": {"this_property": ["Our DFT code, HSE06 single point (28 atoms, 8 k-points): 82 s on 16 vCPUs (AMD EPYC).", "Our DFT code, HSE06 DFPT permittivity and Born charges with their ground state (28 atoms, 8 k-points): 9.5 min on 16 vCPUs (AMD EPYC).", "Together these used 2.9 vCPU-hours."]}}